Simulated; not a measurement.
{"formula": "Na3WO4F", "space_group": "Pnma", "property": "Raman spectrum", "method": {"name": "harmonic modes at Γ, from force constants, Born charges and Raman tensors by perturbation theory in r²SCAN, with Placzek's formula for a powder's areas at 532 nm and 300 K, off resonance", "program": "The DFT code, with our own scripts for the modes, their symmetries and their areas", "known_error": "In our tests on 40 insulators, half of 110 measured Raman lines were met within 1.4%, and nine in ten within 7%; the line of largest area was the one that is measured strongest in 8 of 10 crystals (whose spectra we took from memory), and no efficiency was set against a measured one."}, "notes": ["Strongest means of largest area. Widths aren't calculated, and a narrow line may stand taller.", "Only a few kinds of bond are examined in naming a mode's motion, so it may also stretch others.", "The values leave out spin–orbit coupling.", "The remaining notes are on the crystal's structure and ground state.", "In a wide-gap oxide of Ti, V, Nb, Ta, Mo or W, the gap in r²SCAN is typically 0 to 15% below the measured edge of absorption, by our tests."], "structure": {"cell": {"a": 5.551, "b": 7.505, "c": 12.834}, "sites": [["Na", "4c", 0.2252, 0.25, 0.1079], ["Na", "8d", 0.2234, 0.5414, 0.8199], ["W", "4c", 0.2091, 0.25, 0.5844], ["O", "4c", 0.3244, 0.25, 0.4553], ["O", "4c", 0.3872, 0.25, 0.9205], ["O", "8d", 0.1887, 0.5567, 0.1512], ["F", "4c", 0.0051, 0.25, 0.2686]], "relaxed_in": "r²SCAN", "starting_structure": "a calculated one from the Materials Project"}, "values": {"lines_allowed_by_symmetry": 54, "strongest_line_cm-1": 956, "strongest_line_percent_of_area": 42, "strongest_line_efficiency_1e-9_per_cm_per_sr": 64, "total_efficiency_1e-9_per_cm_per_sr": 150, "lines": [{"frequency_cm-1": 54, "symmetry": "B1g", "area_percent_of_strongest": 2, "kinetic_energy_and_motion": "W 50%, Na 23%, O 19%; shifts WO₄ groups"}, {"frequency_cm-1": 57, "symmetry": "Ag", "area_percent_of_strongest": "<1", "kinetic_energy_and_motion": "W 59%, O 24%; shifts WO₄ groups"}, {"frequency_cm-1": 63, "symmetry": "B3g", "area_percent_of_strongest": "<1", "kinetic_energy_and_motion": "O 66%, Na 29%; turns WO₄ groups"}, {"frequency_cm-1": 71, "symmetry": "B2g", "area_percent_of_strongest": "<1", "kinetic_energy_and_motion": "W 76%, O 22%; shifts WO₄ groups"}, {"frequency_cm-1": 74, "symmetry": "Ag", "area_percent_of_strongest": 1, "kinetic_energy_and_motion": "W 45%, O 27%, Na 22%; shifts WO₄ groups"}, {"frequency_cm-1": 75, "symmetry": "B3g", "area_percent_of_strongest": "<1", "kinetic_energy_and_motion": "W 61%, O 34%; shifts WO₄ groups"}, {"frequency_cm-1": 80, "symmetry": "B1g", "area_percent_of_strongest": 4, "kinetic_energy_and_motion": "O 63%, Na 25%; turns WO₄ groups"}, {"frequency_cm-1": 81, "symmetry": "B2g", "area_percent_of_strongest": "<1", "kinetic_energy_and_motion": "W 70%, O 27%; shifts WO₄ groups"}, {"frequency_cm-1": 86, "symmetry": "Ag", "area_percent_of_strongest": "<1", "kinetic_energy_and_motion": "W 47%, Na 24%, O 23%; shifts WO₄ groups"}, {"frequency_cm-1": 107, "symmetry": "B3g", "area_percent_of_strongest": "<1", "kinetic_energy_and_motion": "O 79%; turns WO₄ groups"}, {"frequency_cm-1": 128, "symmetry": "B1g", "area_percent_of_strongest": "<1", "kinetic_energy_and_motion": "O 69%, Na 17%; turns WO₄ groups"}, {"frequency_cm-1": 130, "symmetry": "Ag", "area_percent_of_strongest": "<1", "kinetic_energy_and_motion": "Na 80%, O 16%"}, {"frequency_cm-1": 133, "symmetry": "B2g", "area_percent_of_strongest": "<1", "kinetic_energy_and_motion": "Na 70%, F 24%"}, {"frequency_cm-1": 140, "symmetry": "B2g", "area_percent_of_strongest": "<1", "kinetic_energy_and_motion": "Na 56%, O 35%"}, {"frequency_cm-1": 148, "symmetry": "B1g", "area_percent_of_strongest": "<1", "kinetic_energy_and_motion": "Na 46%, O 45%"}, {"frequency_cm-1": 148, "symmetry": "B3g", "area_percent_of_strongest": "<1", "kinetic_energy_and_motion": "Na 98%"}, {"frequency_cm-1": 153, "symmetry": "Ag", "area_percent_of_strongest": "<1", "kinetic_energy_and_motion": "Na 44%, O 42%"}, {"frequency_cm-1": 162, "symmetry": "B1g", "area_percent_of_strongest": "<1", "kinetic_energy_and_motion": "Na 89%"}, {"frequency_cm-1": 164, "symmetry": "B2g", "area_percent_of_strongest": "<1", "kinetic_energy_and_motion": "O 50%, Na 44%"}, {"frequency_cm-1": 178, "symmetry": "B3g", "area_percent_of_strongest": "<1", "kinetic_energy_and_motion": "Na 73%, F 25%"}, {"frequency_cm-1": 189, "symmetry": "Ag", "area_percent_of_strongest": 1, "kinetic_energy_and_motion": "Na 62%, F 35%"}, {"frequency_cm-1": 204, "symmetry": "B2g", "area_percent_of_strongest": "<1", "kinetic_energy_and_motion": "Na 92%"}, {"frequency_cm-1": 213, "symmetry": "B1g", "area_percent_of_strongest": 1, "kinetic_energy_and_motion": "Na 96%"}, {"frequency_cm-1": 217, "symmetry": "B3g", "area_percent_of_strongest": "<1", "kinetic_energy_and_motion": "Na 73%, O 27%"}, {"frequency_cm-1": 220, "symmetry": "B2g", "area_percent_of_strongest": "<1", "kinetic_energy_and_motion": "Na 87%"}, {"frequency_cm-1": 221, "symmetry": "B1g", "area_percent_of_strongest": "<1", "kinetic_energy_and_motion": "Na 78%, O 18%"}, {"frequency_cm-1": 224, "symmetry": "Ag", "area_percent_of_strongest": 3, "kinetic_energy_and_motion": "Na 63%, F 33%"}, {"frequency_cm-1": 237, "symmetry": "B2g", "area_percent_of_strongest": "<1", "kinetic_energy_and_motion": "Na 89%"}, {"frequency_cm-1": 240, "symmetry": "B3g", "area_percent_of_strongest": 2, "kinetic_energy_and_motion": "Na 65%, F 19%"}, {"frequency_cm-1": 247, "symmetry": "B3g", "area_percent_of_strongest": "<1", "kinetic_energy_and_motion": "F 49%, Na 46%"}, {"frequency_cm-1": 247, "symmetry": "Ag", "area_percent_of_strongest": 2, "kinetic_energy_and_motion": "Na 85%"}, {"frequency_cm-1": 259, "symmetry": "Ag", "area_percent_of_strongest": 1, "kinetic_energy_and_motion": "Na 50%, F 48%"}, {"frequency_cm-1": 277, "symmetry": "B1g", "area_percent_of_strongest": 2, "kinetic_energy_and_motion": "F 71%, Na 21%"}, {"frequency_cm-1": 284, "symmetry": "Ag", "area_percent_of_strongest": "<1", "kinetic_energy_and_motion": "Na 54%, F 45%"}, {"frequency_cm-1": 289, "symmetry": "B2g", "area_percent_of_strongest": "<1", "kinetic_energy_and_motion": "F 38%, O 33%, Na 22%"}, {"frequency_cm-1": 322, "symmetry": "Ag", "area_percent_of_strongest": 5, "kinetic_energy_and_motion": "O 93%; bends WO₄ groups"}, {"frequency_cm-1": 326, "symmetry": "B1g", "area_percent_of_strongest": 12, "kinetic_energy_and_motion": "O 89%; bends WO₄ groups"}, {"frequency_cm-1": 332, "symmetry": "B3g", "area_percent_of_strongest": 3, "kinetic_energy_and_motion": "O 90%; bends WO₄ groups"}, {"frequency_cm-1": 332, "symmetry": "B2g", "area_percent_of_strongest": 20, "kinetic_energy_and_motion": "O 88%; bends WO₄ groups"}, {"frequency_cm-1": 341, "symmetry": "Ag", "area_percent_of_strongest": 1, "kinetic_energy_and_motion": "O 86%; bends WO₄ groups"}, {"frequency_cm-1": 342, "symmetry": "B2g", "area_percent_of_strongest": 4, "kinetic_energy_and_motion": "O 71%, F 20%; bends WO₄ groups"}, {"frequency_cm-1": 353, "symmetry": "Ag", "area_percent_of_strongest": 8, "kinetic_energy_and_motion": "O 93%; bends WO₄ groups"}, {"frequency_cm-1": 356, "symmetry": "B3g", "area_percent_of_strongest": 7, "kinetic_energy_and_motion": "O 94%; bends WO₄ groups"}, {"frequency_cm-1": 356, "symmetry": "B1g", "area_percent_of_strongest": 13, "kinetic_energy_and_motion": "O 93%; bends WO₄ groups"}, {"frequency_cm-1": 358, "symmetry": "B2g", "area_percent_of_strongest": "<1", "kinetic_energy_and_motion": "F 72%, O 19%"}, {"frequency_cm-1": 384, "symmetry": "B2g", "area_percent_of_strongest": 3, "kinetic_energy_and_motion": "O 57%, Na 21%, F 18%; bends WO₄ groups"}, {"frequency_cm-1": 821, "symmetry": "Ag", "area_percent_of_strongest": 21, "kinetic_energy_and_motion": "O 89%; stretches W–O antisymmetrically"}, {"frequency_cm-1": 823, "symmetry": "B2g", "area_percent_of_strongest": "<1", "kinetic_energy_and_motion": "O 89%; stretches W–O antisymmetrically"}, {"frequency_cm-1": 856, "symmetry": "B3g", "area_percent_of_strongest": 3, "kinetic_energy_and_motion": "O 89%; stretches W–O antisymmetrically"}, {"frequency_cm-1": 857, "symmetry": "Ag", "area_percent_of_strongest": 3, "kinetic_energy_and_motion": "O 89%; stretches W–O antisymmetrically"}, {"frequency_cm-1": 859, "symmetry": "B2g", "area_percent_of_strongest": 3, "kinetic_energy_and_motion": "O 88%; stretches W–O antisymmetrically"}, {"frequency_cm-1": 876, "symmetry": "B1g", "area_percent_of_strongest": 2, "kinetic_energy_and_motion": "O 88%; stretches W–O antisymmetrically"}, {"frequency_cm-1": 955, "symmetry": "B2g", "area_percent_of_strongest": "<1", "kinetic_energy_and_motion": "O 100%; stretches W–O symmetrically"}, {"frequency_cm-1": 956, "symmetry": "Ag", "area_percent_of_strongest": 100, "kinetic_energy_and_motion": "O 100%; stretches W–O symmetrically"}], "optical_modes_by_where_symmetry_allows_them": {"Raman": "16Ag + 11B1g + 16B2g + 11B3g", "infrared": "15B1u + 10B2u + 15B3u", "neither Raman nor infrared": "11Au"}, "mean_electronic_permittivity": 2.36}, "ground_state": {"method": "r²SCAN", "program": "dft", "energy_above_hull_meV_per_atom": 19, "magnetic_order": "none"}, "notes_on_the_results": {"notes": ["In the vibration at 956 cm⁻¹, with the largest move of an atom taken as 0.1 Å, the first-order changes of length include +0.06 to +0.10 Å for W–O (1.78 to 1.79 Å long) and −0.07 to −0.02 Å for Na–O (2.34 to 2.70 Å long, and changing most at 2.37).", "For the three strongest lines, the sites with at least 15% of the kinetic energy are: O3 (56%) and O1 (32%) in the Ag line at 956 cm⁻¹; O2 (79%) in the Ag line at 821 cm⁻¹; O3 (57%) and O2 (26%) in the B2g line at 332 cm⁻¹. An element's sites are numbered in the structure's order.", "A separate calculation of its harmonic spectrum, by frozen waves, found no imaginary mode at its own wavevectors."]}, "run_times": {"this_property": ["r²SCAN DFPT Γ-point phonons, permittivity and Born charges with their ground state (36 atoms, 16 k-points, further k-points of its own for the field's response): 2.0 min on 16 vCPUs (Intel Xeon).", "r²SCAN DFPT Raman tensors and χ⁽²⁾ with their ground state (36 atoms, 12 k-points, 24-point k-mesh for the density and further k-points of its own for the field's response): 2.6 min on 16 vCPUs (Intel Xeon).", "Together these used 73 vCPU-minutes."]}}